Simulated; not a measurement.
{"formula": "YAlTiO5", "space_group": "Pbam", "property": "Seebeck coefficient against doping and temperature", "of": {"carriers": "holes"}, "method": {"name": "Boltzmann equation at a constant relaxation time, on HSE06's bands with spin–orbit coupling, as our own script fitted them to its levels and r²SCAN's", "program": "The DFT code and BoltzTraP2 26.3.1", "known_error": "In our only tests with gaps over 1 eV in r²SCAN, on three oxides and TiCoSb, whose gaps reach 2.2 eV, it fell short of all 14 measured coefficients, typically by a third. Our checks add no k-points between the lines that a note describes, so a value can occasionally be off by several times what they show, above all where many bands cross near an edge, as in a supercell."}, "notes": ["Each mass is that of one parabolic band with as many holes and the same conductivity or Seebeck coefficient.", "The values without an axis are for grains of all orientations side by side.", "While one sign of carrier conducts, the coefficient depends on how the relaxation time changes with energy, and not on its length. The second set of values has scattering in proportion to the density of states, which in doped crystals missed measurements by more, nearly always falling short, and sometimes had the wrong sign.", "Doping only moves the Fermi level in the static crystal's bands, which is crude at 10²¹ per cm³. Phonon drag and polarons are left out, and whether the crystal can be so doped or so heated isn't calculated.", "The remaining notes are on the crystal's structure and ground state.", "In a wide-gap oxide of Ti, V, Nb, Ta, Mo or W, the gap in r²SCAN is typically 0 to 15% below the measured edge of absorption, by our tests."], "caution": "Some of these results are doubtful; see the notes after them.", "structure": {"cell": {"a": 7.351, "b": 8.407, "c": 5.659}, "sites": [["Y", "4g", 0.1411, 0.3296, 0], ["Al", "4e", 0, 0, 0.243], ["Ti", "4h", 0.1236, 0.6464, 0.5], ["O", "4f", 0, 0.5, 0.2775], ["O", "4g", 0.1599, 0.0583, 0], ["O", "4h", 0.1496, 0.0723, 0.5], ["O", "8i", 0.1084, 0.7945, 0.2511]], "relaxed_in": "r²SCAN", "starting_structure": "a guess, made by putting other elements into another crystal's structure, and relaxing or resizing it with learned potentials"}, "values": {"net_doping_per_cm3": [1e+18, 1e+19, 1e+20, 1e+21], "seebeck_coefficient_microvolt_per_K": {"300 K": [762, 564, 366, 174], "600 K": [826, 628, 430, 233], "900 K": [870, 672, 474, 277]}, "seebeck_coefficient_with_scattering_by_density_of_states_microvolt_per_K": {"300 K": [694, 496, 301, 125], "600 K": [801, 603, 405, 215], "900 K": [859, 661, 463, 269]}, "seebeck_coefficient_by_axis_microvolt_per_K": {"a": {"300 K": [770, 572, 377, 203], "600 K": [852, 654, 456, 260], "900 K": [910, 712, 514, 318]}, "b": {"300 K": [762, 564, 366, 171], "600 K": [808, 609, 411, 210], "900 K": [840, 642, 444, 245]}, "c": {"300 K": [760, 562, 364, 173], "600 K": [847, 648, 450, 256], "900 K": [894, 696, 497, 301]}}, "conductivity_over_relaxation_time_1e18_per_ohm_m_s": {"300 K": [0.0039, 0.039, 0.39, 3.5], "600 K": [0.0025, 0.025, 0.25, 2.3], "900 K": [0.002, 0.02, 0.2, 1.9]}, "conductivity_over_relaxation_time_by_axis_1e18_per_ohm_m_s": {"a": {"300 K": [0.0009, 0.009, 0.089, 0.8], "600 K": [0.00068, 0.0068, 0.067, 0.65], "900 K": [0.00062, 0.0062, 0.062, 0.6]}, "b": {"300 K": [0.0067, 0.067, 0.66, 6.1], "600 K": [0.004, 0.04, 0.4, 3.6], "900 K": [0.0028, 0.028, 0.28, 2.6]}, "c": {"300 K": [0.0042, 0.042, 0.41, 3.7], "600 K": [0.0028, 0.028, 0.28, 2.7], "900 K": [0.0025, 0.025, 0.25, 2.4]}}, "fermi_level_below_the_valence_band_top_eV": {"300 K": [-0.16, -0.11, -0.04, 0.02], "600 K": [-0.4, -0.28, -0.16, -0.03], "900 K": [-0.64, -0.46, -0.28, -0.1]}, "conductivity_mass_in_electron_masses": {"300 K": [7.2, 7.2, 7.3, 8.0], "600 K": [11, 11, 11, 12], "900 K": [14, 14, 14, 15]}, "seebeck_mass_in_electron_masses": {"300 K": [8.0, 8.0, 8.0, 7.6], "600 K": [6.6, 6.6, 6.6, 6.3], "900 K": [6.2, 6.2, 6.2, 6.1]}, "highest_power_factor_over_relaxation_time_1e10_W_per_m_K2_s": {"300 K": 11, "600 K": 13, "900 K": 14}, "doping_at_that_power_factor_per_cm3": {"300 K": 9e+20, "600 K": 1e+21, "900 K": 1e+21}, "seebeck_coefficient_at_that_power_factor_microvolt_per_K": {"300 K": 180, "600 K": 233, "900 K": 277}, "gap_of_these_bands_eV": 5.2}, "ground_state": {"method": "r²SCAN", "program": "dft", "energy_above_hull_meV_per_atom": 0, "magnetic_order": "none"}, "notes_on_the_results": {"notes": ["The holes are so heavy that they may hop rather than move in bands, which the calculation assumes.", "The bands are r²SCAN's, corrected by a fit to HSE06's own levels at 36 k-points. Near the edges the fit misses a point that is left out of it by about 7 meV, on average.", "The bands have a gap of 5.20 eV.", "Within 0.3 eV of their top, the valence bands have maxima at the zone-boundary point k = (0, 0, 0.5) (one valley), at the zone-boundary point k = (0.5, 0, 0.5) (one valley, 0.03 eV lower), at Γ (one valley, 0.06 eV lower), at a point near k = (0, 0, 0.11) (2 valleys, 0.10 eV lower) and further off at other points. Here k is in the reciprocal axes of the conventional cell. Valleys with a barrier of under 15 meV between them count as one. Where two bands cross, the interpolation can make the crossing look like a valley.", "The sums count the calculated bands' states within 1.2 eV of the band edges, with BoltzTraP2's limit on the Fermi function's argument (fd._FD_XMAX) set to 60. For the second set, our script finds the mean squared velocity at each energy in bins of 0.005 meV, on up to eight randomly shifted k-meshes.", "BoltzTraP2 interpolated the bands from 189 k-points that symmetry leaves distinct, and misses further points near the edges by about 1 meV. The crystal's lattice planes lie up to 8.4 Å apart, so each k-point near a band edge was put on a line of 12 across the zone, at right angles to those planes. As a check, the sums were repeated with lines of half as many, and with a Fourier series that is smoother from one line to the next, each time with other random shifts. That changes the given tables of Seebeck coefficients and conductivities by 3% or less, with a coefficient's size taken as at least 86 μV/K and at most 500.", "The highest power factor is sought among the dopings of 10¹⁷ to 10²¹ per cm³ that give the coefficient the carriers' own sign, and leave the Fermi level within 0.5 eV of the gap. At 600 and 900 K it is still rising at one of those limits."]}, "run_times": {"this_property": ["r²SCAN+SOC single point with band energies, 5 runs (32 atoms, 24 k-points): from 12 s (bands at 6 k-points) to 51 s (bands at 34 k-points) on 16 vCPUs, summing to 2.5 min.", "Gaussian-process model of a hybrid's correction to the bands, 3 runs: 1 to 2 s each on 4 vCPUs (AMD EPYC), summing to 5 s.", "HSE06+SOC single point with band energies, 4 runs (32 atoms, 12 k-points, light settings): from 1.8 min (bands at 6 k-points) to 3.2 min (bands at 9 k-points) on 32 vCPUs (Intel Xeon), summing to 9.8 min.", "r²SCAN+SOC single point with band energies, 2 runs (32 atoms, 24 k-points): 61 s (bands at 65 k-points) and 1.8 min (bands at 66 k-points) on 16 vCPUs (Intel Xeon).", "BoltzTraP2, band interpolation and Boltzmann transport, 3 runs (32 atoms, 30 bands): from 32 s (189 irreducible k-points) to 37 s (102 irreducible k-points) on 4 vCPUs (AMD EPYC), summing to 1.7 min.", "BoltzTraP2, band interpolation and search for valleys (32 atoms, 30 bands, 64 irreducible k-points): 3 s on 4 vCPUs (AMD EPYC).", "Together these used 6.8 vCPU-hours."]}}